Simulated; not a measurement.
{"formula": "BaMg12Au6", "space_group": "R-3m", "property": "orbital make-up of the electronic states", "method": {"name": "r²SCAN, with Löwdin's projections of the states", "program": "our DFT code", "known_error": "In our tests on 61 crystals, our DFT code and VASP agreed within 0.05 eV on a centre and 1 point on a share nine times in ten, but another choice of orbitals often changes a share by 10 to 60% of itself, and typically moves a centre by 0.1 eV, or by 0.3 for an early metal's d and 0.7 for a metal's p."}, "notes": ["Our DFT code projects the states on free atoms' orbitals, made orthogonal by Löwdin's method, and our own script averages over energy, so counts and shares are approximate.", "A shell's centre is the mean energy of the middle 80% of its filled states, over all its element's atoms, and its marks are the means around their 10% and 90% points. Its count includes its share of the bonds, so a formally empty shell has one too.", "Energies are from the Fermi level, and states are counted down to −12 eV, or −17 for Ba 5p. A shell may have gaps between its marks, so its centre is a mean and needn't be a level. Weight in a distant band can pull a mark far out, and the centre too.", "Densities of states are of both spins, and are converged to about 5%, except beside narrow peaks and in dips. Those at the Fermi level are averaged over about 0.1 eV, so beside a steep edge they take in its tail.", "The empty d shell of Ba is projected on for the shares, and not for the counts.", "The d shell of Ba is wide enough to take in part of the neighbours' states, so its weight at the Fermi level can be too high.", "These states are calculated without spin–orbit coupling, which would split Au 5d and Ba 5p."], "caution": "Some of these results are doubtful; see the notes after them.", "values": {"filled_shells": {"Ba 5p": {"electrons_per_atom": 6.0, "centre_eV": -14.26, "lower_mark_eV": -14.3, "upper_mark_eV": -14.2}, "Au 5d": {"electrons_per_atom": 9.8, "centre_eV": -5.08, "lower_mark_eV": -5.6, "upper_mark_eV": -4.6}}, "states_at_the_fermi_level_per_eV_per_atom": 0.38, "mean_states_per_eV_per_atom_in_ranges_from_the_fermi_level": {"−1.5 to 0 eV": 0.37, "−0.3 to 0 eV": 0.45, "0 to 0.3 eV": 0.33, "0 to 1.5 eV": 0.29}, "shares_at_the_fermi_level_percent": {"Ba 5d": 16, "Au 5d": 3, "the rest": 81}, "states_at_the_fermi_level_per_eV_per_atom_of_its_element": {"Ba 5d": 1.17, "Au 5d": 0.033}}, "structure": {"cell": {"a": 12.332, "c": 9.698}, "sites": [["Ba", "3a", 0, 0, 0], ["Mg", "18g", 0.3762, 0, 0.5], ["Mg", "18h", 0.0905, 0.9095, 0.3517], ["Au", "18h", 0.146, 0.854, 0.607]], "relaxed_in": "r²SCAN", "starting_structure": "a calculated one from the Alexandria database"}, "ground_state": {"method": "r²SCAN", "program": "our DFT code", "energy_above_hull_meV_per_atom": 33, "magnetic_order": "none"}, "notes_on_the_results": {"notes": ["Within 1.5 eV of the Fermi level the density of states, per eV and atom and averaged over about 0.1 eV, is highest (0.46) at −0.15 eV. Within 1.5 eV of the Fermi level it is lowest (0.24) at +0.55 eV.", "The rest of the states lies in shells that aren't named, such as most elements' outer s, or in no orbital, as between the atoms. At the Fermi level it is so large that the named shells are a poor description. Most metals' empty p shells aren't projected on, so their neighbours' counts and shares take in part of that weight."]}, "run_times": {"this_property": ["Our DFT code, r²SCAN single point with density of states, 2 runs (19 atoms, 5×5×5 k-mesh, 9×9×9 k-mesh for the density of states): 49 to 64 s each on 16 vCPUs (Intel Xeon).", "Of these, the runs added for the analysis of the shells (methods run: r²SCAN) used 17 vCPU-minutes.", "Of these, the runs added for the analysis of the Fermi level (methods run: r²SCAN) used 13 vCPU-minutes.", "A calculation may also rest on runs that weren't added for it."]}}